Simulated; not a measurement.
{"formula": "Ag6Zn", "space_group": "R-3m", "property": "Bader charges", "method": {"name": "r²SCAN, with Bader's analysis of the density", "program": "our DFT code", "known_error": "In our tests on over 100 crystals, our DFT code's and VASP's mean charges of an element differed by 0.01 e in the median, and by about 0.3 e at most, in perchlorates, where our DFT code's match a calculation with all the electrons."}, "notes": ["Sites are numbered by element in the order of the structure's list, and are given only where an element's atoms differ by 0.05 e or more.", "A Bader charge is not an oxidation state: in a salt it's usually smaller, and in an alloy it also counts how the atoms share the space.", "Our own script averages the atoms' charges, and gives any maximum of the density on a bond between two like atoms of a non-metal or metalloid to those atoms.", "Electrons between the atoms, as in an electride, count as an atom's unless the density has a maximum there."], "structure": {"cell": {"a": 4.577, "c": 19.558}, "sites": [["Ag", "6c", 0, 0, 0.1401], ["Ag", "6c", 0, 0, 0.2875], ["Ag", "6c", 0, 0, 0.4289], ["Zn", "3a", 0, 0, 0]], "relaxed_in": "r²SCAN", "starting_structure": "a calculated one from the Alexandria database"}, "values": {"mean_charges_e": {"Ag": -0.05, "Zn": 0.32}, "charges_of_unlike_sites_e": {"Ag1": -0.04, "Ag2": -0.1, "Ag3": -0.03}, "mean_basin_volumes_Å3": {"Ag": 17.4, "Zn": 14.0}}, "ground_state": {"method": "r²SCAN", "program": "our DFT code", "energy_above_hull_meV_per_atom": 39, "magnetic_order": "none"}, "run_times": {"this_property": ["Our DFT code, r²SCAN single point with Bader charges (7 atoms, 864 k-points): 19 s on 4 vCPUs (AMD EPYC)."]}}